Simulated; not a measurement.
{"formula": "Cs2NiRh2Se4", "space_group": "Fmmm", "property": "band gap", "method": {"name": "HSE06, without phonons or spin–orbit coupling", "program": "dft", "known_error": "In our one test on a magnet of a 4d or 5d metal HSE06's gap was about 2 eV wider than the measured one, and in 44 magnetic insulators of 3d metals it missed by 0.7 eV on average."}, "notes": ["Whether the gap is direct is judged in the zone of the magnetic cell, which is twice as large as the crystal's primitive cell and folds its bands.", "An atomic sphere holds only a third to three quarters of a 4d or 5d ion's spin.", "The remaining notes are on the crystal's structure and ground state.", "r²SCAN+rVV10 can choose the wrong magnetic order, or give one to a crystal that really has none."], "caution": "Some of these results are doubtful; see the notes after them.", "values": {"band_gap_eV": 1.5, "gap_type": "indirect", "least_direct_gap_eV": 1.57, "sizes_of_the_largest_moments_within_atomic_spheres_μB": {"Rh": 0.71}}, "structure": {"cell": {"a": 6.275, "b": 10.574, "c": 14.701}, "sites": [["Cs", "8i", 0, 0, 0.3424], ["Ni", "4a", 0, 0, 0], ["Rh", "8e", 0.25, 0.25, 0], ["Se", "16m", 0, 0.1595, 0.1096]], "relaxed_in": "r²SCAN+rVV10", "starting_structure": "a calculated one from the Open Quantum Materials Database"}, "ground_state": {"method": "r²SCAN+rVV10", "program": "dft", "energy_above_hull_meV_per_atom": 17, "band_gap_eV": 0.37, "magnetic_order": "antiferromagnetic"}, "notes_on_the_results": {"notes": ["HSE06 can hold up moments and open a false gap in a compound of a 4d or 5d metal that is really a metal, as many ruthenates and molybdates are.", "The remaining notes are on the crystal's structure and ground state.", "The ground state leaves out spin–orbit coupling, which is strong on Rh, and can change or remove the moments, and with them the order and any gap."]}, "run_times": {"this_property": ["HSE06 single point with band energies (18 atoms, 16 k-points, bands at 3 k-points, spin-polarised): 1.9 min on 16 vCPUs (Intel Xeon)."]}}